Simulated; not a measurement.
{"series": "added F (1/2 for each (1×1) cell), on bare close-packed faces of the class: metal", "what_changes": "the material, and with it the slab's cell and thickness", "about": "These values are gathered from the members' own records, and the series may have further members that aren't given here. A pair of members is compared in the methods that have both. The methods disagree on it if two put it in opposite orders, each by more than any stated margin, and it's otherwise too close to tell if one is within that margin. Signs are counted likewise. A percentage is null where the mean size is within the margin. Agreement between methods doesn't show that they're right.", "quantities": [{"quantity": "the mean energy of 1/2 F₂(g) → F(surface), in eV", "methods_and_checks": [{"for": ["bare Ag(111), at 6.9 per nm²", "bare Al(111), at 7.3 per nm²", "bare Au(111), at 6.9 per nm²", "bare Cu(111), at 9.1 per nm²", "bare Ir(111), at 7.9 per nm²", "bare Pd(111), at 7.6 per nm²", "bare Rh(111), at 8.0 per nm²", "bare Ru(0001), at 7.9 per nm²"], "about": "r²SCAN+rVV10, on the lowest structures that a search on learned potentials and DFT's relaxations found. A mean or a change counts from the starting surface. RPBE and rev-vdW-DF2 are single points on the r²SCAN+rVV10 structures and lattice, and of those only rev-vdW-DF2 has dispersion. The cell keeps the untreated lattice, so a modified layer can be strained. Energies have no zero-point, thermal or spin–orbit terms, and none is a barrier. Against measurements, r²SCAN+rVV10 overbound atoms on metals by a mean 12% of their bonds (28% for halogens), where RPBE erred by 5%, and its shifts of levels were off by 38%. Both missed our marks."}, {"for": ["bare Co(0001), at 9.5 per nm²"], "about": "r²SCAN+rVV10, on the lowest structures that a search on learned potentials and DFT's relaxations found. A mean or a change counts from the starting surface. The cell keeps the untreated lattice, so a modified layer can be strained. Energies have no zero-point, thermal or spin–orbit terms, and none is a barrier. Against measurements, r²SCAN+rVV10 overbound atoms on metals by a mean 12% of their bonds (28% for halogens), where RPBE erred by 5%, and its shifts of levels were off by 38%. Both missed our marks."}], "members": [{"member": "bare Ag(111), at 6.9 per nm²", "note": "The added atoms lie on the surface, and break none of its back bonds.", "r²SCAN+rVV10": -2.75, "RPBE": -2.06, "rev-vdW-DF2": -2.39}, {"member": "bare Al(111), at 7.3 per nm²", "note": "Back bonds broken in the cell: 16. Added atoms that lie beneath a neighbour: 2. Atoms other than H, N, O, S and halogens that lie over 1.2 Å from the starting places that they best match: 2 Al (up to 3.5 Å; 2 lifted by over 1.5 Å, and at most 3.0).", "r²SCAN+rVV10": -4.58, "RPBE": -4.08, "rev-vdW-DF2": -4.4}, {"member": "bare Au(111), at 6.9 per nm²", "note": "Back bonds broken in the cell: 8. Added atoms that lie beneath a neighbour: 0. Atoms other than H, N, O, S and halogens that lie over 1.2 Å from the starting places that they best match: 1 Au (up to 5.0 Å; 1 lifted by over 1.5 Å, and at most 2.3). New bonds among the surface's own atoms: 1 Au–Au.", "r²SCAN+rVV10": -1.86, "RPBE": -1.37, "rev-vdW-DF2": -1.65}, {"member": "bare Co(0001), at 9.5 per nm²", "note": "The added atoms lie on the surface, and break none of its back bonds. Its own record lists a doubt.", "r²SCAN+rVV10": -3.69, "RPBE": -2.76, "rev-vdW-DF2": -3.13}, {"member": "bare Cu(111), at 9.1 per nm²", "note": "The added atoms lie on the surface, and break none of its back bonds.", "r²SCAN+rVV10": -3.1, "RPBE": -2.35, "rev-vdW-DF2": -2.72}, {"member": "bare Ir(111), at 7.9 per nm²", "note": "The added atoms lie on the surface, and break none of its back bonds.", "r²SCAN+rVV10": -2.63, "RPBE": -2.09, "rev-vdW-DF2": -2.41}, {"member": "bare Pd(111), at 7.6 per nm²", "note": "Back bonds broken in the cell: 5. Added atoms that lie beneath a neighbour: 0. Atoms other than H, N, O, S and halogens that lie over 1.2 Å from the starting places that they best match: 1 Pd (up to 2.0 Å; 1 lifted by over 1.5 Å, and at most 1.9). Its own record lists a doubt.", "r²SCAN+rVV10": -2.38, "RPBE": -1.75, "rev-vdW-DF2": -2.06}, {"member": "bare Rh(111), at 8.0 per nm²", "note": "The added atoms lie on the surface, and break none of its back bonds. Its own record lists a doubt.", "r²SCAN+rVV10": -2.72, "RPBE": -2.1, "rev-vdW-DF2": -2.47}, {"member": "bare Ru(0001), at 7.9 per nm²", "note": "The added atoms lie on the surface, and break none of its back bonds.", "r²SCAN+rVV10": -3.27, "RPBE": -2.67, "rev-vdW-DF2": -3.03}], "agreement": {"margin": 0.03, "RPBE against r²SCAN+rVV10": {"on_each_member's_sign": {"agree": 9, "disagree": 0}, "on_each_pair's_order": {"agree": 33, "disagree": 0, "too_close_to_tell": 3}, "mean_difference": 0.639, "mean_absolute_difference_as_percent_of_the_mean_size": 21.3, "mean_absolute_difference_in_changes_between_members_as_percent_of_their_mean_size": 17.2}, "rev-vdW-DF2 against r²SCAN+rVV10": {"on_each_member's_sign": {"agree": 9, "disagree": 0}, "on_each_pair's_order": {"agree": 34, "disagree": 0, "too_close_to_tell": 2}, "mean_difference": 0.302, "mean_absolute_difference_as_percent_of_the_mean_size": 10.1, "mean_absolute_difference_in_changes_between_members_as_percent_of_their_mean_size": 14.5}}}, {"quantity": "the change of the work function, in eV", "methods_and_checks": [{"for": ["bare Ag(111), at 6.9 per nm²", "bare Cu(111), at 9.1 per nm²", "bare Ir(111), at 7.9 per nm²", "bare Rh(111), at 8.0 per nm²", "bare Ru(0001), at 7.9 per nm²"], "about": "r²SCAN+rVV10, on the lowest structures that a search on learned potentials and DFT's relaxations found. A mean or a change counts from the starting surface. RPBE and rev-vdW-DF2 are single points on the r²SCAN+rVV10 structures and lattice, and of those only rev-vdW-DF2 has dispersion. The cell keeps the untreated lattice, so a modified layer can be strained. Energies have no zero-point, thermal or spin–orbit terms, and none is a barrier. Against measurements, r²SCAN+rVV10 overbound atoms on metals by a mean 12% of their bonds (28% for halogens), where RPBE erred by 5%, and its shifts of levels were off by 38%. Both missed our marks."}, {"for": ["bare Al(111), at 7.3 per nm²", "bare Au(111), at 6.9 per nm²", "bare Pd(111), at 7.6 per nm²"], "about": "r²SCAN+rVV10, on the lowest structures that a search on learned potentials and DFT's relaxations found. A mean or a change counts from the starting surface. RPBE and rev-vdW-DF2 are single points on the r²SCAN+rVV10 structures and lattice, and of those only rev-vdW-DF2 has dispersion. The cell keeps the untreated lattice, so a modified layer can be strained. Energies have no zero-point, thermal or spin–orbit terms, and none is a barrier. Against measurements, r²SCAN+rVV10 overbound atoms on metals by a mean 12% of their bonds (28% for halogens), where RPBE erred by 5%, and its shifts of levels were off by 38%. Both missed our marks. A rebuilt layer's shift of levels depends on the structure that its search ended in, which all the methods share. In 76 such layers a second search moved it by a mean 22% (0.24 eV) in r²SCAN+rVV10, and by up to 2 eV, with a change of sign. It moved 78 plain overlayers' shifts by a mean 4%, and seven of those by 0.05 to 0.5 eV."}, {"for": ["bare Co(0001), at 9.5 per nm²"], "about": "r²SCAN+rVV10, on the lowest structures that a search on learned potentials and DFT's relaxations found. A mean or a change counts from the starting surface. The cell keeps the untreated lattice, so a modified layer can be strained. Energies have no zero-point, thermal or spin–orbit terms, and none is a barrier. Against measurements, r²SCAN+rVV10 overbound atoms on metals by a mean 12% of their bonds (28% for halogens), where RPBE erred by 5%, and its shifts of levels were off by 38%. Both missed our marks."}], "members": [{"member": "bare Ag(111), at 6.9 per nm²", "r²SCAN+rVV10": 2.52, "RPBE": 2.43, "rev-vdW-DF2": 2.38}, {"member": "bare Al(111), at 7.3 per nm²", "r²SCAN+rVV10": 0.52, "RPBE": 0.56, "rev-vdW-DF2": 0.6}, {"member": "bare Au(111), at 6.9 per nm²", "r²SCAN+rVV10": 1.56, "RPBE": 1.5, "rev-vdW-DF2": 1.45}, {"member": "bare Co(0001), at 9.5 per nm²", "note": "Its own record lists a doubt.", "r²SCAN+rVV10": 1.19, "RPBE": 1.06, "rev-vdW-DF2": 1.08}, {"member": "bare Cu(111), at 9.1 per nm²", "r²SCAN+rVV10": 1.9, "RPBE": 1.81, "rev-vdW-DF2": 1.84}, {"member": "bare Ir(111), at 7.9 per nm²", "r²SCAN+rVV10": 2.05, "RPBE": 1.9, "rev-vdW-DF2": 1.88}, {"member": "bare Pd(111), at 7.6 per nm²", "note": "Its own record lists a doubt.", "r²SCAN+rVV10": 1.38, "RPBE": 1.27, "rev-vdW-DF2": 1.21}, {"member": "bare Rh(111), at 8.0 per nm²", "note": "Its own record lists a doubt.", "r²SCAN+rVV10": 1.99, "RPBE": 1.82, "rev-vdW-DF2": 1.76}, {"member": "bare Ru(0001), at 7.9 per nm²", "r²SCAN+rVV10": 1.75, "RPBE": 1.65, "rev-vdW-DF2": 1.6}], "agreement": {"margin": 0.03, "RPBE against r²SCAN+rVV10": {"on_each_member's_sign": {"agree": 9, "disagree": 0}, "on_each_pair's_order": {"agree": 35, "disagree": 0, "too_close_to_tell": 1}, "mean_difference": -0.0956, "mean_absolute_difference_as_percent_of_the_mean_size": 6.3, "mean_absolute_difference_in_changes_between_members_as_percent_of_their_mean_size": 10.0}, "rev-vdW-DF2 against r²SCAN+rVV10": {"on_each_member's_sign": {"agree": 9, "disagree": 0}, "on_each_pair's_order": {"agree": 35, "disagree": 1}, "mean_difference": -0.118, "mean_absolute_difference_as_percent_of_the_mean_size": 8.2, "mean_absolute_difference_in_changes_between_members_as_percent_of_their_mean_size": 14.3}}}]}